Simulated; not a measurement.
{"formula": "SrScB12", "space_group": "P4/mmm", "property": "relaxed structure and formation energy", "method": {"name": "r²SCAN", "program": "dft", "known_error": "On alloys and other crystals with few anions or none in our tests, it missed measured formation enthalpies by 0.05 eV per atom and volumes by 1.5% on average. Its competing phases and elements may have used any of our builds. Put on one zero, their energies agreed within 0.13 meV per atom in nine of ten, but about one magnetic run in fifty ended in another state."}, "notes": ["A learned potential took the relaxation's first steps, and DFT finished it. No distortion of lower symmetry was looked for, except any that an order of spins or orbitals brings, so the crystal may be unstable against one.", "The hull is built from a list of measured and predicted phases of these elements, in the same method. Most of those were relaxed by a learned potential and then loosely by DFT, which in a few left the potential's cell as it was.", "In our tests the cohesive energies of 22 transition metals missed by 0.4 eV per atom on average, and a compound carries its elements' errors in proportion.", "The states at the Fermi level are averaged over about 0.1 eV.", "A label such as B1 counts that element's sites, in the structure's order.", "Our list of phases has no other structure of this formula, so none was compared."], "structure": {"cell": {"a": 4.119, "c": 8.242}, "sites": [["Sr", "1a", 0, 0, 0], ["Sc", "1b", 0, 0, 0.5], ["B", "2h", 0.5, 0.5, 0.1029], ["B", "2h", 0.5, 0.5, 0.4019], ["B", "8t", 0.2005, 0.5, 0.2546]], "relaxed_in": "r²SCAN", "before_relaxation": {"source": "a calculated one from the Alexandria database", "space_group": "P4/mmm", "cell": {"a": 4.132, "c": 8.263}, "sites": [["Sr", "1a", 0, 0, 0], ["Sc", "1b", 0, 0, 0.5], ["B", "2h", 0.5, 0.5, 0.1027], ["B", "2h", 0.5, 0.5, 0.402], ["B", "8t", 0.2004, 0.5, 0.2547]]}}, "values": {"formation_energy_eV_per_atom": -0.392, "energy_above_hull_meV_per_atom": 72, "cohesive_energy_eV_per_atom": 6.11, "band_gap_eV": 0.0, "states_at_fermi_level_per_eV_per_atom": 0.1, "unenhanced_sommerfeld_coefficient_mJ_per_K2_per_mol_of_atoms": 0.23, "density_g_per_cm3": 3.11, "volume_Å3_per_atom": 9.99, "magnetic_order": "none", "dimensions_of_bonding": 3, "is_polar": false, "nearest_neighbours_Å": {"B–B": 1.62, "Sc–B": 3.0, "Sr–B": 3.03}, "neighbours": {"Sr": "24 B (8 at 3.03 and 16 at 3.05 Å)", "Sc": "24 B (16 at 3.00 and 8 at 3.02 Å)", "B1": "5 B (1 at 1.70 and 4 at 1.76 Å) and 4 Sr at 3.03 Å", "B2": "5 B (1 at 1.62 and 4 at 1.73 Å) and 4 Sc at 3.02 Å", "B3": "5 B at 1.65 to 1.76 Å, 2 Sc at 3.00 Å and 2 Sr at 3.05 Å"}, "lowest_mixture_of_other_formulas": [{"formula": "SrB6", "space_group": "Pm-3m", "share_of_atoms": 0.5, "formation_energy_eV_per_atom": -0.527, "structure_is_from": "the Materials Project"}, {"formula": "ScB12", "space_group": "Fm-3m", "share_of_atoms": 0.371, "formation_energy_eV_per_atom": -0.227, "structure_is_from": "the Materials Project"}, {"formula": "ScB2", "space_group": "P6/mmm", "share_of_atoms": 0.129, "formation_energy_eV_per_atom": -0.903, "structure_is_from": "the Materials Project"}], "energy_above_that_mixture_meV_per_atom": 72}, "notes_on_the_results": {"notes": ["The formation energy is relative to fcc Sr (ferromagnetic in r²SCAN, unlike the real metal; the moments lower that metal by about 8 meV per Sr atom), hcp Sc (ferromagnetic in r²SCAN, unlike the real metal; the moments lower that metal by about 40 meV per Sc atom) and α-rhombohedral B.", "No lower state came from starting with parallel or opposed spins."]}, "run_times": {"relaxation_and_ground_state": ["The learned potential PET-MAD, first guess at the structure, which DFT may not use (14 atoms): 19 s on 4 vCPUs (AMD EPYC).", "r²SCAN single point, 6 runs (14 atoms): from 7 s (294 k-points, light settings) to 17 s (216 k-points, spin-polarised, light settings) on 4 vCPUs (Intel Xeon), summing to 67 s.", "r²SCAN single point, 4 runs (28 atoms, spin-polarised, light settings): from 5 s (108 k-points) to 17 s (144 k-points) on 16 vCPUs, summing to 44 s.", "r²SCAN relaxation, 3 runs (14 atoms): from 5 s (294 k-points, 4 steps) to 16 s (576 k-points, 3 steps) on 16 vCPUs, summing to 27 s.", "r²SCAN single point with band energies (14 atoms, 300 k-points, bands at 160 k-points): 7 s on 16 vCPUs (Intel Xeon).", "Together these used 27 vCPU-minutes."]}}